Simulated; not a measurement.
{"formula": "Cs3La2PuSe6", "space_group": "C2/m", "property": "band gap", "method": {"name": "HSE06, without phonons or spin–orbit coupling", "program": "dft", "known_error": "We have no test on such magnets, and in our tests on four magnetic dioxides of actinides HSE06 missed the measured gap by 0.3 eV on average."}, "notes": ["The least direct gap is taken within one spin.", "Spin–orbit coupling, which is left out, splits a partly filled f shell, and may change this gap markedly.", "Coordinates of k are in the reciprocal axes of the conventional cell.", "The remaining notes are on the crystal's structure and ground state.", "A partly filled 5f shell has several states in r²SCAN, and a calculation can end in one that is up to 0.1 eV per atom above the lowest, with another gap and another ranking of the magnetic orders.", "r²SCAN puts the filled 5f levels of plutonium too high and the empty ones too low, so the real gap may be much wider than r²SCAN's.", "r²SCAN+rVV10 can choose the wrong magnetic order, or give one to a crystal that really has none."], "caution": "The crystal's structure or ground state is in some doubt; see the notes after the results.", "structure": {"cell": {"a": 7.661, "b": 13.225, "c": 8.689, "beta": 107.09}, "sites": [["Cs", "2a", 0, 0, 0], ["Cs", "4g", 0, 0.3315, 0], ["La", "4h", 0, 0.1665, 0.5], ["Pu", "2d", 0, 0.5, 0.5], ["Se", "4i", 0.2372, 0, 0.6923], ["Se", "8j", 0.2272, 0.3368, 0.6912]], "relaxed_in": "r²SCAN+rVV10", "starting_structure": "a calculated one from the Alexandria database"}, "values": {"band_gap_eV": 2.35, "gap_type": "indirect", "valence_top_at": "Γ", "conduction_bottom_at": "zone-boundary point k = (0.5, 0.5, −0.5)", "least_direct_gap_eV": 2.75, "least_direct_gap_at": "zone-boundary point k = (0.5, 0.5, −0.5)", "band_gap_with_spin_orbit_eV": null}, "ground_state": {"method": "r²SCAN+rVV10", "program": "dft", "energy_above_hull_meV_per_atom": 3, "band_gap_eV": 0.99, "band_gap_with_spin_orbit_eV": 0.86, "magnetic_order": "ferromagnetic", "kind_of_order_is_decided_in_this_method": false}, "notes_on_the_results": {"notes": ["Both edges belong to the majority spin.", "HSE06 with spin–orbit coupling isn't set up here for magnets. The change that the coupling makes in r²SCAN+rVV10 would leave a gap of 2.22 eV, but what it does to this partly filled shell there needn't hold in HSE06.", "The remaining notes are on the crystal's structure and ground state.", "The ground state's moments on plutonium are the spins alone, without the orbital moments that spin–orbit coupling brings. The real moments on plutonium, and their order, may be quite different, or they may vanish.", "The magnetic order is undecided, since the lowest states are too close to rank with confidence."]}, "run_times": {"this_property": ["HSE06 single point with band energies, 2 runs (12 atoms, 3×3×3 k-mesh, bands at 9 k-points, spin-polarised): 17 to 28 min each on 16 vCPUs (Intel Xeon).", "PBEsol+U single point, 2 runs (12 atoms, 8 k-points, spin-polarised): 13 to 28 s each on 4 vCPUs (Intel Xeon).", "PBEsol+U search for the lowest filling of the orbitals (12 atoms, 8 k-points, spin-polarised, light settings): 1.9 min on 4 vCPUs (Intel Xeon).", "Together these used 12 vCPU-hours."]}}